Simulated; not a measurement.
{"formula": "CaZrO3", "space_group": "Pnma", "property": "relaxed structure and ground state", "method": {"name": "r²SCANh", "program": "dft", "in_general": "The crystal is relaxed with density functional theory in a plane-wave PAW code, using r²SCANh, a hybrid of r²SCAN with a tenth of exact exchange, with spin. DFT starts from a learned potential's guess (PET-MAD or PET-OMat) where that lies near the starting structure, and from the starting structure too where the guess goes far. A few collinear magnetic orders are tried wherever a moment survives, and the relaxation keeps the starting symmetry unless such an order lowers it. All this is at 0 K, for perfectly ordered crystals, without zero-point energy, spin–orbit coupling, a Hubbard U or long-range dispersion forces. Here r²SCAN relaxes each crystal first and searches its magnetic orders. r²SCANh then relaxes it again on a coarser k-mesh, and its energy is corrected to the usual mesh by the change that r²SCAN shows between the two. That leaves an error of about 2 meV per atom in an insulator, and up to 20 in a metal. Where both functionals give a crystal no moments and a gap of over 0.15 eV, and r²SCAN shows that the coarser mesh displaces its structure, that is corrected in the same way."}, "values": {"volume_Å3_per_atom": 12.83, "density_g_per_cm3": 4.64, "formation_energy_eV_per_atom": -3.617, "band_gap_eV": 5.47, "least_direct_gap_eV": 5.47, "magnetic_order": "none"}, "structure": {"cell": {"a": 5.759, "b": 7.999, "c": 5.571}, "sites": [["Ca", "4c", 0.0513, 0.25, 0.4864], ["Zr", "4a", 0, 0, 0], ["O", "4c", 0.4585, 0.25, 0.6072], ["O", "8d", 0.2004, 0.5569, 0.6978]], "relaxed_in": "r²SCANh", "starting_structure": "a measured one from the Crystallography Open Database", "before_relaxation": {"space_group": "Pnma", "cell": {"a": 5.759, "b": 8.007, "c": 5.583}, "sites": [["Ca", "4c", 0.0495, 0.25, 0.4878], ["Zr", "4a", 0, 0, 0], ["O", "4c", 0.4599, 0.25, 0.6044], ["O", "8d", 0.2, 0.5554, 0.6976]]}}, "measured": ["Measured at an unlisted temperature: a = 5.759 Å, b = 8.007 Å and c = 5.583 Å (Levin et al., Journal of Solid State Chemistry 175, 170, 2003; COD 1532747). The relaxed volume is 0.3% smaller. In the measured cell, the relaxed fractional coordinates put every atom within 0.02 Å of its measured place."], "notes_on_the_results": {"notes": ["Relaxed CaZrO₃: space group Pnma, 20 atoms in the primitive cell, 12.83 Å³ per atom, 4.64 g/cm³", "Neighbours: Ca has 8 O at 2.33 to 2.86 Å [1 more O at 3.35 Å]. Zr has 6 O (2 at 2.09 and 4 at 2.10 Å) [ZrO₆ octahedron]. O1 has 2 Zr at 2.10 Å (144° apart) and 2 Ca at 2.33 and 2.44 Å. O2 has 2 Zr at 2.09 and 2.10 Å (146° apart) and 3 Ca (1 at 2.35, 1 at 2.65 and 1 at 2.86 Å). The shortest Ca–Zr distance is 3.27 Å, Ca–Ca 3.90 Å and Zr–Zr 4.00 Å.", "Formation energy: −3.617 eV per atom, from fcc Ca (space group Fm-3m), ω-Zr (space group P6/mmm; r²SCANh puts this form 13 meV per atom lower than hcp Zr) and O₂ molecules.", "Magnetism: no moments.", "r²SCAN had relaxed the crystal to 12.90 Å³ per atom.", "Band gap (r²SCANh): 5.47 eV, direct, at Γ. On this structure r²SCAN's gap is 4.60 eV, and direct."]}, "run_times": {"this_calculation": ["r²SCAN single point, 4 runs (20 atoms): from 8 s (36 k-points, spin-polarised) to 23 s (150 k-points) on 4 vCPUs, summing to 58 s.", "r²SCAN relaxation (20 atoms, 36 k-points, 4 steps): 6 s on 16 vCPUs (AMD EPYC).", "r²SCANh relaxation (20 atoms, 18 k-points, 5 steps): 28 s on 16 vCPUs (AMD EPYC).", "r²SCAN single point with band energies (20 atoms, 36 k-points, bands at 72 k-points): 29 s on 16 vCPUs (Intel Xeon).", "r²SCAN single point with band energies (20 atoms, 36 k-points, bands at 15 k-points): 9 s on 4 vCPUs (AMD EPYC).", "r²SCANh single point with band energies (20 atoms, 24 k-points, bands at 2 k-points): 67 s on 16 vCPUs (AMD EPYC).", "Together these used 39 vCPU-minutes."]}}